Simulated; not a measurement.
{"formula": "CsInCl3", "space_group": "I4/m", "property": "formation and cohesive energy", "units": {"formation energy": "eV per atom", "cohesive energy": "eV per atom"}, "notes": ["These energies are for 0 K, without zero-point motion, and without spin–orbit coupling unless their method names it.", "The starting structure is a calculated one from the Open Quantum Materials Database, with 50 atoms in the primitive cell.", "A method without structure_from relaxed the crystal itself. Its time sums all of its runs on this crystal, with any search of magnetic orders. A method with structure_from starts from that ground state, whose runs its time leaves out, and so does one with relaxed_again_from, which then relaxes the crystal by its own method. Runs on elements and free atoms, which many crystals share, are mostly left out too. Machines differ, so like runs' times can differ severalfold. K-points are counted before symmetry."], "calculated": {"the local density approximation": [{"method": "LDA", "program": "our DFT code", "notes": ["Its PAW files were made for PBE, and in tests two programs' LDA formation energies typically differed by 0.01 eV per atom, and by 0.02 in oxides."], "values": {"formation energy": -1.648}, "vCPU_hours": 0.99, "longest_run": "Our DFT code, LDA single point (50 atoms, 3×3×3 k-mesh, spin-polarised): 60 s on 16 vCPUs (AMD EPYC)"}], "GGAs": [{"method": "BLYP", "program": "our DFT code", "values": {"formation energy": -1.546}, "vCPU_hours": 0.85, "longest_run": "Our DFT code, BLYP relaxation (50 atoms, 2×2×2 k-mesh, 17 steps): 99 s on 16 vCPUs (AMD EPYC)"}, {"method": "PBE", "program": "VASP 6.6.1", "values": {"formation energy": -1.501}}, {"method": "PBE", "program": "our DFT code", "caution": "Some of these results are doubtful; see the notes after them.", "values": {"formation energy": -1.508}, "vCPU_hours": 0.96, "longest_run": "Our DFT code, PBE relaxation (50 atoms, 2×2×2 k-mesh, 17 steps): 55 s on 16 vCPUs (AMD EPYC)", "notes_on_the_results": {"notes": ["Its relaxation moved far from the starting structure, so its bonding may differ from the real crystal's."]}}, {"method": "PBEsol", "program": "our DFT code", "values": {"formation energy": -1.518}, "vCPU_hours": 0.59, "longest_run": "Our DFT code, PBEsol single point with band energies (50 atoms, 3×3×3 k-mesh, bands at 39 k-points): 40 s on 16 vCPUs (AMD EPYC)"}, {"method": "PBEsol", "program": "VASP 6.6.1", "values": {"formation energy": -1.511}}, {"method": "revPBE", "program": "our DFT code", "values": {"formation energy": -1.445}, "vCPU_hours": 1.3, "longest_run": "Our DFT code, revPBE relaxation (50 atoms, 2×2×2 k-mesh, 17 steps): 3.4 min on 16 vCPUs (Intel Xeon)"}, {"method": "RPBE", "program": "our DFT code", "values": {"formation energy": -1.463}, "vCPU_hours": 0.97, "longest_run": "Our DFT code, RPBE relaxation (50 atoms, 2×2×2 k-mesh, 17 steps): 80 s on 16 vCPUs (AMD EPYC)"}], "GGAs with dispersion forces": [{"method": "BEEF-vdW", "program": "VASP 6.6.1", "values": {"formation energy": -1.644}}, {"method": "optB86b-vdW", "program": "VASP 6.6.1", "values": {"formation energy": -1.676}}, {"method": "optB88-vdW", "program": "VASP 6.6.1", "values": {"formation energy": -1.719}}, {"method": "PBE+D3", "program": "our DFT code", "values": {"formation energy": -1.612}, "vCPU_hours": 0.67, "longest_run": "Our DFT code, PBE+D3 single point with band energies (50 atoms, 2×2×2 k-mesh, bands at 39 k-points): 54 s on 16 vCPUs (AMD EPYC)"}, {"method": "rev-vdW-DF2", "program": "VASP 6.6.1", "values": {"formation energy": -1.639}}, {"method": "revPBE+D3", "program": "our DFT code", "values": {"formation energy": -1.622}, "vCPU_hours": 0.74, "longest_run": "Our DFT code, revPBE+D3 single point with band energies (50 atoms, 2×2×2 k-mesh, bands at 34 k-points): 50 s on 16 vCPUs (AMD EPYC)"}, {"method": "rVV10", "program": "VASP 6.6.1", "values": {"formation energy": -1.674}}, {"method": "vdW-DF-cx", "program": "VASP 6.6.1", "values": {"formation energy": -1.627}}, {"method": "vdW-DF2", "program": "VASP 6.6.1", "values": {"formation energy": -1.743}}, {"method": "vdW-DF3-opt2", "program": "VASP 6.6.1", "values": {"formation energy": -1.66}}], "meta-GGAs": [{"method": "LAK", "program": "VASP 6.6.1", "values": {"formation energy": -1.877}}, {"method": "MS2", "program": "VASP 6.6.1", "values": {"formation energy": -1.56}}, {"method": "revTPSS", "program": "VASP 6.6.1", "notes": ["In our tests this functional took one or more elements, which it isn't run on, to energies that seem too low by over 0.1 eV per atom. A compound could do the same."], "values": {"formation energy": -1.498}}, {"method": "r²SCAN", "program": "our DFT code", "values": {"formation energy": -1.736, "cohesive energy": 3.13}, "vCPU_hours": 1.1, "longest_run": "Our DFT code, r²SCAN single point with band energies (50 atoms, 2×2×2 k-mesh, bands at 34 k-points): 82 s on 16 vCPUs (AMD EPYC)"}, {"method": "r²SCAN", "program": "VASP 6.6.1", "values": {"formation energy": -1.73, "cohesive energy": 3.11}}, {"method": "r²SCAN+D3", "program": "our DFT code", "values": {"formation energy": -1.788}, "vCPU_hours": 0.87, "longest_run": "Our DFT code, r²SCAN+D3 single point with band energies (50 atoms, 2×2×2 k-mesh, bands at 38 k-points): 58 s on 16 vCPUs (AMD EPYC)"}, {"method": "r²SCAN+D4", "program": "our DFT code", "values": {"formation energy": -1.773}, "vCPU_hours": 1.1, "longest_run": "Our DFT code, r²SCAN+D4 single point (50 atoms, 2×2×2 k-mesh, spin-polarised): 94 s on 16 vCPUs (Intel Xeon)"}, {"method": "r²SCAN+rVV10", "program": "our DFT code", "values": {"formation energy": -1.795, "cohesive energy": 3.27}, "vCPU_hours": 1.0, "longest_run": "Our DFT code, r²SCAN+rVV10 single point with band energies (50 atoms, 3×3×3 k-mesh, bands at 38 k-points): 96 s on 16 vCPUs (AMD EPYC)"}, {"method": "SCAN", "program": "VASP 6.6.1", "values": {"formation energy": -1.738}}], "hybrid functionals": [{"method": "B3LYP", "program": "our DFT code", "values": {"formation energy": -1.643}, "vCPU_hours": 8.2, "longest_run": "Our DFT code, B3LYP relaxation (50 atoms, 2×2×2 k-mesh, 15 steps): 14 min on 32 vCPUs (AMD EPYC)"}, {"method": "HSE06", "program": "our DFT code", "values": {"formation energy": -1.582}, "vCPU_hours": 2.8, "longest_run": "Our DFT code, r²SCAN single point with band energies (50 atoms, 2×2×2 k-mesh, bands at 34 k-points): 2.0 min on 16 vCPUs (AMD EPYC)"}, {"method": "HSE06", "program": "VASP 6.6.1", "values": {"formation energy": -1.579}}, {"method": "HSE06+D3", "program": "our DFT code", "values": {"formation energy": -1.705}, "vCPU_hours": 3.0, "longest_run": "Our DFT code, HSE06+D3 relaxation (50 atoms, 2×2×2 k-mesh, 7 steps): 3.0 min on 32 vCPUs (AMD EPYC)"}, {"method": "HSEsol", "program": "our DFT code", "values": {"formation energy": -1.596}, "vCPU_hours": 31, "longest_run": "Our DFT code, HSEsol relaxation (50 atoms, 2×2×2 k-mesh, 7 steps): 54 min on 32 vCPUs (Intel Xeon)"}, {"method": "PBE0", "program": "our DFT code", "values": {"formation energy": -1.598}, "vCPU_hours": 3.3, "longest_run": "Our DFT code, PBE0 relaxation (50 atoms, 2×2×2 k-mesh, 7 steps): 3.2 min on 32 vCPUs (AMD EPYC)"}, {"method": "r²SCAN0", "program": "our DFT code", "values": {"formation energy": -1.758}, "vCPU_hours": 3.2, "longest_run": "Our DFT code, r²SCAN0 relaxation (50 atoms, 2×2×2 k-mesh, 8 steps): 3.1 min on 32 vCPUs (AMD EPYC)"}, {"method": "r²SCANh", "program": "our DFT code", "values": {"formation energy": -1.745}, "vCPU_hours": 3.3, "longest_run": "Our DFT code, r²SCANh relaxation (50 atoms, 2×2×2 k-mesh, 7 steps): 3.2 min on 32 vCPUs (AMD EPYC)"}]}, "without_a_value": [{"methods": ["AM05 in VASP"], "why": "It ran, and gave no value of this that we count. Its report says: Elemental Cl couldn't be calculated in AM05, so there is no formation energy."}, {"methods": ["r²SCAN in ABINIT"], "why": "It gave no result. Our own script stopped ABINIT's run of band energies, because its log had been silent for 30 minutes. But ABINIT logs only the first k-point of such a run, so it was probably still working. That is listed as an error, though the stop was ours."}, {"methods": ["r²SCAN-L in VASP"], "why": "Our set-up doesn't run it."}, {"methods": ["OFR2 in VASP"], "why": "Our set-up doesn't run it."}], "notes_on_the_results": {"notes_on_several_methods": [{"methods": ["BLYP", "revPBE", "RPBE", "B3LYP"], "note": "Its relaxed structure has 10 atoms in the primitive cell, where the starting one has 50."}, {"methods": ["PBE+D3", "revPBE+D3", "rVV10", "r²SCAN+D3", "r²SCAN+D4", "HSE06+D3"], "note": "Its formation energy is from bcc Cs (space group Im-3m), fcc In (space group Fm-3m, not its usual form) and Cl₂ molecules."}]}}